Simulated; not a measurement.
{"formula": "CuInZrS3", "space_group": "P2_1/m", "property": "spin–orbit splittings at the band edges", "method": {"name": "r²SCAN with spin–orbit coupling", "program": "dft", "known_error": "In our tests on 11 semiconductors with no atom heavier than tellurium, r²SCAN's split-off energies were typically 5% under the measured ones (in Carrier and Wei, arXiv:cond-mat/0403409), while its gaps are usually too narrow, and its spin splittings have had only one test against measurement (Sakano et al., arXiv:1205.3005)."}, "notes": ["The bands, and so the gap, were made self-consistent with spin–orbit coupling, with no atom moved.", "The crystal has an inversion, which with time reversal keeps every level twofold, so no band's spins are split.", "Coordinates of k are in the reciprocal axes of the conventional cell.", "The remaining notes are on the crystal's structure and ground state.", "r²SCAN puts Cu's and Ag's filled d levels too high, so such a compound's gap is typically 0.6 to 1.1 eV too narrow, and can close."], "values": {"r²SCAN_gap_without_the_coupling_eV": 0.64, "r²SCAN_gap_with_the_coupling_eV": 0.64, "valence_top_at": "zone-boundary point k = (0.5, 0, −0.5)", "conduction_bottom_at": "zone-boundary point k = (0.5, 0, 0)", "valence_spin_splitting_meV": 0, "valence_spin_splitting_coefficient_α_eV_Å": 0, "conduction_spin_splitting_meV": 0, "conduction_spin_splitting_coefficient_α_eV_Å": 0}, "structure": {"cell": {"a": 8.5, "b": 3.725, "c": 8.934, "beta": 110.17}, "sites": [["Cu", "2e", 0.0817, 0.25, 0.1022], ["In", "2e", 0.2173, 0.25, 0.75], ["Zr", "2e", 0.6847, 0.25, 0.6633], ["S", "2e", 0.1203, 0.25, 0.3695], ["S", "2e", 0.534, 0.25, 0.3476], ["S", "2e", 0.7865, 0.25, 0.9619]], "relaxed_in": "r²SCAN", "starting_structure": "a calculated one from the Alexandria database"}, "ground_state": {"method": "r²SCAN", "program": "dft", "energy_above_hull_meV_per_atom": 43, "magnetic_order": "none"}, "notes_on_the_results": {"notes": ["Without the coupling, neither edge is a threefold level that lies clear of the other bands, so no split-off energy is given."]}, "run_times": {"this_property": ["r²SCAN+SOC single point with band energies (12 atoms, 60 k-points, with a search for the band edges over many further k-points): 15 s on 16 vCPUs (AMD EPYC)."]}}